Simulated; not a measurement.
{"series": "A molecule breaks one of a surface atom's bonds (the etchant: HF; the surface: α-cristobalite SiO₂(101) with 4.9 single silanols per nm²; the site: 1; the bond: to *O (a back bond); the atom's end groups: (CF₃); the atom's bonds to the solid: 3)", "what_changes": "the proton's relay", "about": "These values are gathered from the members' own records, and the series may have further members that aren't given here. A pair of members is compared in the methods that have both. The methods disagree on it if two put it in opposite orders, each by more than any stated margin, and it's otherwise too close to tell if one is within that margin. Signs are counted likewise. A percentage is null where the mean size is within the margin. Agreement between methods doesn't show that they're right.", "quantities": [{"quantity": "the barrier from the lowest earlier minimum on the surface to the saddle, in eV", "methods_and_checks": ["Plane-wave PAW DFT on slabs in VASP 6.6.1, with no zero-point terms. A learned potential proposed the structures, r²SCAN+rVV10 converged them, and any other method is a single point on those. Where 17 saddles from the same search were set against experiments, mostly for small molecules on silicon and metals, r²SCAN+rVV10's energy from the gas was off by 0.38 eV on average (70% of their mean size), and too low in 16. Against seven measured activation energies of eliminations from silanes, halodisilanes and germanes in the gas, r²SCAN+rVV10 with zero-point terms was off by 0.18 eV on average (8%), and missed our mark on the changes between like reactions (0.28 eV off, or about 100% of their mean size). On those molecules ωB97M-V (7%) and CCSD(T) (5%) met our marks. The highest step of one atom's removal didn't predict the measured activation energies of eight whole etches of Si and SiO₂, and missed our mark. Three of those, all by halogens or their atoms, had a stage for which no path to a stable product was found, and the other five were off by 0.8 eV on average (about 80%). These checks, and any counts of repeated searches, are from calculations in our DFT code, another code. The quickest 26 of 28 steps that were searched afresh in both codes had the same sort of outcome, though in one a search found only a part of the path. Their r²SCAN+rVV10 barriers and other energies differed by a mean 0.018 eV (under 2%), and by at most 0.05 eV but for two reaction energies (0.13 and 0.28 eV), whose searches probably found different products. The other 2 weren't compared. RPBE has no dispersion term, so can put a state that dispersion binds, as it does a large adsorbed molecule, far too high. The methods' agreement is therefore also counted without it. A value “on a cluster” is a hybrid's on the slab, corrected to the named method on a cluster that is cut from it, and so isn't independent of that hybrid's."], "members": [{"member": "H₂O", "note": "Its own record lists a doubt. Its saddle is very loose, or another motion's.", "r²SCAN+rVV10": 1.52, "CCSD(T) on a cluster": 1.57, "HSE06-D3(BJ)": 1.68, "rev-vdW-DF2": 1.69, "RPBE": 1.98, "ωB97M-V on a cluster": 1.57}, {"member": "none", "note": "It counts from an adsorbed form off the path, in which the gas lies 5.4 Å from the nearest of the surface's reacting atoms, and 0.14 eV of it in r²SCAN+rVV10 is only the rise from there to the path's start.", "r²SCAN+rVV10": 1.55, "HSE06-D3(BJ)": 1.7, "rev-vdW-DF2": 1.51, "RPBE": 1.68}], "agreement": {"margin": 0.03, "all methods but CCSD(T) on a cluster and RPBE and ωB97M-V on a cluster": {"on_each_member's_sign": {"agree": 2, "disagree": 0}, "on_each_pair's_order": {"agree": 0, "disagree": 0, "too_close_to_tell": 1}}, "all methods": {"on_each_member's_sign": {"agree": 2, "disagree": 0}, "on_each_pair's_order": {"agree": 0, "disagree": 0, "too_close_to_tell": 1}}, "HSE06-D3(BJ) against r²SCAN+rVV10": {"on_each_member's_sign": {"agree": 2, "disagree": 0}, "on_each_pair's_order": {"agree": 0, "disagree": 0, "too_close_to_tell": 1}, "mean_difference": 0.155, "mean_absolute_difference_as_percent_of_the_mean_size": 10.1, "mean_absolute_difference_in_changes_between_members_as_percent_of_their_mean_size": 33.3}, "rev-vdW-DF2 against r²SCAN+rVV10": {"on_each_member's_sign": {"agree": 2, "disagree": 0}, "on_each_pair's_order": {"agree": 0, "disagree": 0, "too_close_to_tell": 1}, "mean_difference": 0.065, "mean_absolute_difference_as_percent_of_the_mean_size": 6.8, "mean_absolute_difference_in_changes_between_members_as_percent_of_their_mean_size": 700.0}, "RPBE against r²SCAN+rVV10": {"on_each_member's_sign": {"agree": 2, "disagree": 0}, "on_each_pair's_order": {"agree": 0, "disagree": 0, "too_close_to_tell": 1}, "mean_difference": 0.295, "mean_absolute_difference_as_percent_of_the_mean_size": 19.2, "mean_absolute_difference_in_changes_between_members_as_percent_of_their_mean_size": 1100.0}}}, {"quantity": "the largest rise on the whole way from the reactants to the products, any desorption included, in eV", "methods_and_checks": ["Plane-wave PAW DFT on slabs in VASP 6.6.1, with no zero-point terms. A learned potential proposed the structures, r²SCAN+rVV10 converged them, and any other method is a single point on those. Where 17 saddles from the same search were set against experiments, mostly for small molecules on silicon and metals, r²SCAN+rVV10's energy from the gas was off by 0.38 eV on average (70% of their mean size), and too low in 16. Against seven measured activation energies of eliminations from silanes, halodisilanes and germanes in the gas, r²SCAN+rVV10 with zero-point terms was off by 0.18 eV on average (8%), and missed our mark on the changes between like reactions (0.28 eV off, or about 100% of their mean size). On those molecules ωB97M-V (7%) and CCSD(T) (5%) met our marks. The highest step of one atom's removal didn't predict the measured activation energies of eight whole etches of Si and SiO₂, and missed our mark. Three of those, all by halogens or their atoms, had a stage for which no path to a stable product was found, and the other five were off by 0.8 eV on average (about 80%). These checks, and any counts of repeated searches, are from calculations in our DFT code, another code. The quickest 26 of 28 steps that were searched afresh in both codes had the same sort of outcome, though in one a search found only a part of the path. Their r²SCAN+rVV10 barriers and other energies differed by a mean 0.018 eV (under 2%), and by at most 0.05 eV but for two reaction energies (0.13 and 0.28 eV), whose searches probably found different products. The other 2 weren't compared. RPBE has no dispersion term, so can put a state that dispersion binds, as it does a large adsorbed molecule, far too high. The methods' agreement is therefore also counted without it. A value “on a cluster” is a hybrid's on the slab, corrected to the named method on a cluster that is cut from it, and so isn't independent of that hybrid's."], "members": [{"member": "H₂O", "note": "Its own record lists a doubt. It includes the relay's own desorption. In r²SCAN+rVV10 its surface after the step lies 1.27 eV above the lowest product found, so a better way to the gas may need up to that much less.", "r²SCAN+rVV10": 2.19, "CCSD(T) on a cluster": 2.18, "HSE06-D3(BJ)": 2.28, "rev-vdW-DF2": 2.3, "RPBE": 2.3, "ωB97M-V on a cluster": 2.21}, {"member": "none", "note": "It counts from an adsorbed form off the path, in which the gas lies 5.4 Å from the nearest of the surface's reacting atoms, and 0.14 eV of it in r²SCAN+rVV10 is only the rise from there to the path's start.", "r²SCAN+rVV10": 1.55, "HSE06-D3(BJ)": 1.7, "rev-vdW-DF2": 1.51, "RPBE": 1.68}], "agreement": {"margin": 0.03, "all methods but CCSD(T) on a cluster and RPBE and ωB97M-V on a cluster": {"on_each_member's_sign": {"agree": 2, "disagree": 0}, "on_each_pair's_order": {"agree": 1, "disagree": 0}}, "all methods": {"on_each_member's_sign": {"agree": 2, "disagree": 0}, "on_each_pair's_order": {"agree": 1, "disagree": 0}}, "HSE06-D3(BJ) against r²SCAN+rVV10": {"on_each_member's_sign": {"agree": 2, "disagree": 0}, "on_each_pair's_order": {"agree": 1, "disagree": 0}, "mean_difference": 0.12, "mean_absolute_difference_as_percent_of_the_mean_size": 6.4, "mean_absolute_difference_in_changes_between_members_as_percent_of_their_mean_size": 9.4}, "rev-vdW-DF2 against r²SCAN+rVV10": {"on_each_member's_sign": {"agree": 2, "disagree": 0}, "on_each_pair's_order": {"agree": 1, "disagree": 0}, "mean_difference": 0.035, "mean_absolute_difference_as_percent_of_the_mean_size": 4.0, "mean_absolute_difference_in_changes_between_members_as_percent_of_their_mean_size": 23.4}, "RPBE against r²SCAN+rVV10": {"on_each_member's_sign": {"agree": 2, "disagree": 0}, "on_each_pair's_order": {"agree": 1, "disagree": 0}, "mean_difference": 0.12, "mean_absolute_difference_as_percent_of_the_mean_size": 6.4, "mean_absolute_difference_in_changes_between_members_as_percent_of_their_mean_size": 3.1}}}, {"quantity": "the saddle's energy from the gas, in eV", "methods_and_checks": ["Plane-wave PAW DFT on slabs in VASP 6.6.1, with no zero-point terms. A learned potential proposed the structures, r²SCAN+rVV10 converged them, and any other method is a single point on those. Where 17 saddles from the same search were set against experiments, mostly for small molecules on silicon and metals, r²SCAN+rVV10's energy from the gas was off by 0.38 eV on average (70% of their mean size), and too low in 16. Against seven measured activation energies of eliminations from silanes, halodisilanes and germanes in the gas, r²SCAN+rVV10 with zero-point terms was off by 0.18 eV on average (8%), and missed our mark on the changes between like reactions (0.28 eV off, or about 100% of their mean size). On those molecules ωB97M-V (7%) and CCSD(T) (5%) met our marks. The highest step of one atom's removal didn't predict the measured activation energies of eight whole etches of Si and SiO₂, and missed our mark. Three of those, all by halogens or their atoms, had a stage for which no path to a stable product was found, and the other five were off by 0.8 eV on average (about 80%). These checks, and any counts of repeated searches, are from calculations in our DFT code, another code. The quickest 26 of 28 steps that were searched afresh in both codes had the same sort of outcome, though in one a search found only a part of the path. Their r²SCAN+rVV10 barriers and other energies differed by a mean 0.018 eV (under 2%), and by at most 0.05 eV but for two reaction energies (0.13 and 0.28 eV), whose searches probably found different products. The other 2 weren't compared. RPBE has no dispersion term, so can put a state that dispersion binds, as it does a large adsorbed molecule, far too high. The methods' agreement is therefore also counted without it. A value “on a cluster” is a hybrid's on the slab, corrected to the named method on a cluster that is cut from it, and so isn't independent of that hybrid's."], "members": [{"member": "H₂O", "note": "Its own record lists a doubt. Its saddle is very loose, or another motion's.", "r²SCAN+rVV10": 0.12, "CCSD(T) on a cluster": 0.39, "HSE06-D3(BJ)": 0.36, "rev-vdW-DF2": 0.37, "RPBE": 1.18, "ωB97M-V on a cluster": 0.32}, {"member": "none", "r²SCAN+rVV10": 0.87, "CCSD(T) on a cluster": 1.18, "HSE06-D3(BJ)": 1.04, "rev-vdW-DF2": 0.9, "RPBE": 1.27, "ωB97M-V on a cluster": 1.04}], "agreement": {"margin": 0.03, "all methods but CCSD(T) on a cluster and RPBE and ωB97M-V on a cluster": {"on_each_member's_sign": {"agree": 2, "disagree": 0}, "on_each_pair's_order": {"agree": 1, "disagree": 0}}, "all methods": {"on_each_member's_sign": {"agree": 2, "disagree": 0}, "on_each_pair's_order": {"agree": 1, "disagree": 0}}, "HSE06-D3(BJ) against r²SCAN+rVV10": {"on_each_member's_sign": {"agree": 2, "disagree": 0}, "on_each_pair's_order": {"agree": 1, "disagree": 0}, "mean_difference": 0.205, "mean_absolute_difference_as_percent_of_the_mean_size": 41.4, "mean_absolute_difference_in_changes_between_members_as_percent_of_their_mean_size": 9.3}, "rev-vdW-DF2 against r²SCAN+rVV10": {"on_each_member's_sign": {"agree": 2, "disagree": 0}, "on_each_pair's_order": {"agree": 1, "disagree": 0}, "mean_difference": 0.14, "mean_absolute_difference_as_percent_of_the_mean_size": 28.3, "mean_absolute_difference_in_changes_between_members_as_percent_of_their_mean_size": 29.3}, "CCSD(T) on a cluster against r²SCAN+rVV10": {"on_each_member's_sign": {"agree": 2, "disagree": 0}, "on_each_pair's_order": {"agree": 1, "disagree": 0}, "mean_difference": 0.29, "mean_absolute_difference_as_percent_of_the_mean_size": 58.6, "mean_absolute_difference_in_changes_between_members_as_percent_of_their_mean_size": 5.3}, "RPBE against r²SCAN+rVV10": {"on_each_member's_sign": {"agree": 2, "disagree": 0}, "on_each_pair's_order": {"agree": 1, "disagree": 0}, "mean_difference": 0.73, "mean_absolute_difference_as_percent_of_the_mean_size": 147.5, "mean_absolute_difference_in_changes_between_members_as_percent_of_their_mean_size": 88.0}, "ωB97M-V on a cluster against r²SCAN+rVV10": {"on_each_member's_sign": {"agree": 2, "disagree": 0}, "on_each_pair's_order": {"agree": 1, "disagree": 0}, "mean_difference": 0.185, "mean_absolute_difference_as_percent_of_the_mean_size": 37.4, "mean_absolute_difference_in_changes_between_members_as_percent_of_their_mean_size": 4.0}}}, {"quantity": "the adsorption energy, in eV", "methods_and_checks": ["Plane-wave PAW DFT on slabs in VASP 6.6.1, with no zero-point terms. A learned potential proposed the structures, r²SCAN+rVV10 converged them, and any other method is a single point on those. Where 17 saddles from the same search were set against experiments, mostly for small molecules on silicon and metals, r²SCAN+rVV10's energy from the gas was off by 0.38 eV on average (70% of their mean size), and too low in 16. Against seven measured activation energies of eliminations from silanes, halodisilanes and germanes in the gas, r²SCAN+rVV10 with zero-point terms was off by 0.18 eV on average (8%), and missed our mark on the changes between like reactions (0.28 eV off, or about 100% of their mean size). On those molecules ωB97M-V (7%) and CCSD(T) (5%) met our marks. The highest step of one atom's removal didn't predict the measured activation energies of eight whole etches of Si and SiO₂, and missed our mark. Three of those, all by halogens or their atoms, had a stage for which no path to a stable product was found, and the other five were off by 0.8 eV on average (about 80%). These checks, and any counts of repeated searches, are from calculations in our DFT code, another code. The quickest 26 of 28 steps that were searched afresh in both codes had the same sort of outcome, though in one a search found only a part of the path. Their r²SCAN+rVV10 barriers and other energies differed by a mean 0.018 eV (under 2%), and by at most 0.05 eV but for two reaction energies (0.13 and 0.28 eV), whose searches probably found different products. The other 2 weren't compared. RPBE has no dispersion term, so can put a state that dispersion binds, as it does a large adsorbed molecule, far too high. The methods' agreement is therefore also counted without it. A value “on a cluster” is a hybrid's on the slab, corrected to the named method on a cluster that is cut from it, and so isn't independent of that hybrid's."], "members": [{"member": "H₂O", "note": "Its own record lists a doubt.", "r²SCAN+rVV10": -1.4, "CCSD(T) on a cluster": -1.19, "HSE06-D3(BJ)": -1.32, "rev-vdW-DF2": -1.31, "RPBE": -0.79, "ωB97M-V on a cluster": -1.25}, {"member": "none", "r²SCAN+rVV10": -0.68, "HSE06-D3(BJ)": -0.65, "rev-vdW-DF2": -0.61, "RPBE": -0.41}], "agreement": {"margin": 0.03, "all methods but CCSD(T) on a cluster and RPBE and ωB97M-V on a cluster": {"on_each_member's_sign": {"agree": 2, "disagree": 0}, "on_each_pair's_order": {"agree": 1, "disagree": 0}}, "all methods": {"on_each_member's_sign": {"agree": 2, "disagree": 0}, "on_each_pair's_order": {"agree": 1, "disagree": 0}}, "HSE06-D3(BJ) against r²SCAN+rVV10": {"on_each_member's_sign": {"agree": 2, "disagree": 0}, "on_each_pair's_order": {"agree": 1, "disagree": 0}, "mean_difference": 0.055, "mean_absolute_difference_as_percent_of_the_mean_size": 5.3, "mean_absolute_difference_in_changes_between_members_as_percent_of_their_mean_size": 6.9}, "rev-vdW-DF2 against r²SCAN+rVV10": {"on_each_member's_sign": {"agree": 2, "disagree": 0}, "on_each_pair's_order": {"agree": 1, "disagree": 0}, "mean_difference": 0.08, "mean_absolute_difference_as_percent_of_the_mean_size": 7.7, "mean_absolute_difference_in_changes_between_members_as_percent_of_their_mean_size": 2.8}, "RPBE against r²SCAN+rVV10": {"on_each_member's_sign": {"agree": 2, "disagree": 0}, "on_each_pair's_order": {"agree": 1, "disagree": 0}, "mean_difference": 0.44, "mean_absolute_difference_as_percent_of_the_mean_size": 42.3, "mean_absolute_difference_in_changes_between_members_as_percent_of_their_mean_size": 47.2}}}, {"quantity": "the reaction energy, in eV", "methods_and_checks": ["Plane-wave PAW DFT on slabs in VASP 6.6.1, with no zero-point terms. A learned potential proposed the structures, r²SCAN+rVV10 converged them, and any other method is a single point on those. Where 17 saddles from the same search were set against experiments, mostly for small molecules on silicon and metals, r²SCAN+rVV10's energy from the gas was off by 0.38 eV on average (70% of their mean size), and too low in 16. Against seven measured activation energies of eliminations from silanes, halodisilanes and germanes in the gas, r²SCAN+rVV10 with zero-point terms was off by 0.18 eV on average (8%), and missed our mark on the changes between like reactions (0.28 eV off, or about 100% of their mean size). On those molecules ωB97M-V (7%) and CCSD(T) (5%) met our marks. The highest step of one atom's removal didn't predict the measured activation energies of eight whole etches of Si and SiO₂, and missed our mark. Three of those, all by halogens or their atoms, had a stage for which no path to a stable product was found, and the other five were off by 0.8 eV on average (about 80%). These checks, and any counts of repeated searches, are from calculations in our DFT code, another code. The quickest 26 of 28 steps that were searched afresh in both codes had the same sort of outcome, though in one a search found only a part of the path. Their r²SCAN+rVV10 barriers and other energies differed by a mean 0.018 eV (under 2%), and by at most 0.05 eV but for two reaction energies (0.13 and 0.28 eV), whose searches probably found different products. The other 2 weren't compared. RPBE has no dispersion term, so can put a state that dispersion binds, as it does a large adsorbed molecule, far too high. The methods' agreement is therefore also counted without it. A value “on a cluster” is a hybrid's on the slab, corrected to the named method on a cluster that is cut from it, and so isn't independent of that hybrid's. A relay comes back unchanged, so it can't change this energy. Any differences here only show which forms of the surface and the product each case's search found."], "members": [{"member": "H₂O", "note": "Its own record lists a doubt. It's to the lowest product found, which is at another bond or site than the path. The path's own is +0.79 eV in r²SCAN+rVV10.", "r²SCAN+rVV10": -0.48, "HSE06-D3(BJ)": -0.32, "rev-vdW-DF2": -0.39, "RPBE": -0.11}, {"member": "none", "note": "It's to the lowest product found. The path's own is -0.41 eV in r²SCAN+rVV10.", "r²SCAN+rVV10": -0.48, "HSE06-D3(BJ)": -0.32, "rev-vdW-DF2": -0.39, "RPBE": -0.11}], "agreement": {"margin": 0.03, "all methods but RPBE": {"on_each_member's_sign": {"agree": 2, "disagree": 0}, "on_each_pair's_order": {"agree": 0, "disagree": 0, "too_close_to_tell": 1}}, "all methods": {"on_each_member's_sign": {"agree": 2, "disagree": 0}, "on_each_pair's_order": {"agree": 0, "disagree": 0, "too_close_to_tell": 1}}, "HSE06-D3(BJ) against r²SCAN+rVV10": {"on_each_member's_sign": {"agree": 2, "disagree": 0}, "on_each_pair's_order": {"agree": 0, "disagree": 0, "too_close_to_tell": 1}, "mean_difference": 0.16, "mean_absolute_difference_as_percent_of_the_mean_size": 33.3, "mean_absolute_difference_in_changes_between_members_as_percent_of_their_mean_size": null}, "rev-vdW-DF2 against r²SCAN+rVV10": {"on_each_member's_sign": {"agree": 2, "disagree": 0}, "on_each_pair's_order": {"agree": 0, "disagree": 0, "too_close_to_tell": 1}, "mean_difference": 0.09, "mean_absolute_difference_as_percent_of_the_mean_size": 18.7, "mean_absolute_difference_in_changes_between_members_as_percent_of_their_mean_size": null}, "RPBE against r²SCAN+rVV10": {"on_each_member's_sign": {"agree": 2, "disagree": 0}, "on_each_pair's_order": {"agree": 0, "disagree": 0, "too_close_to_tell": 1}, "mean_difference": 0.37, "mean_absolute_difference_as_percent_of_the_mean_size": 77.1, "mean_absolute_difference_in_changes_between_members_as_percent_of_their_mean_size": null}}}]}